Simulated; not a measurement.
{"formula": "NaBaBO3", "space_group": "C2/m", "property": "Bader charges", "method": {"name": "r²SCAN, with Bader's analysis of the density", "program": "our DFT code", "known_error": "In our tests on over 100 crystals, our DFT code's and VASP's mean charges of an element differed by 0.01 e in the median, and by about 0.3 e at most, in perchlorates, where our DFT code's match a calculation with all the electrons."}, "notes": ["A Bader charge is not an oxidation state: in a salt it's usually smaller, and in an alloy it also counts how the atoms share the space.", "Our own script averages the atoms' charges, and gives any maximum of the density on a bond between two like atoms of a non-metal or metalloid to those atoms.", "The remaining notes are on the crystal's structure and ground state.", "The gap in r²SCAN is typically 20 to 30% too narrow, by our tests."], "structure": {"cell": {"a": 9.569, "b": 5.561, "c": 6.155, "beta": 99.03}, "sites": [["Na", "2a", 0, 0, 0], ["Na", "2c", 0, 0, 0.5], ["Ba", "4i", 0.3336, 0, 0.2571], ["B", "4i", 0.332, 0, 0.7485], ["O", "4i", 0.2016, 0, 0.8198], ["O", "8j", 0.1024, 0.2857, 0.2896]], "relaxed_in": "r²SCAN", "starting_structure": "a measured one from the Crystallography Open Database"}, "values": {"mean_charges_e": {"Na": 0.88, "Ba": 1.59, "B": 2.37, "O": -1.61}, "mean_basin_volumes_Å3": {"Na": 8.0, "Ba": 23.1, "B": 1.6, "O": 16.0}}, "ground_state": {"method": "r²SCAN", "program": "our DFT code", "energy_above_hull_meV_per_atom": 0, "magnetic_order": "none"}, "run_times": {"this_property": ["Our DFT code, r²SCAN single point with Bader charges (12 atoms, 245 k-points): 14 s on 4 vCPUs (AMD EPYC)."]}}